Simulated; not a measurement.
{"formula": "Ru4ZnP2", "space_group": "Pnma", "property": "relaxed structure and formation energy", "method": {"name": "r²SCAN", "program": "dft", "known_error": "On compounds other than oxides and halides in our tests, it missed measured formation enthalpies by 0.06 eV per atom and volumes by 1.6% on average. Its competing phases and elements may have used any of our builds. Put on one zero, their energies agreed within 0.13 meV per atom in nine of ten, but about one magnetic run in fifty ended in another state."}, "notes": ["A learned potential took the relaxation's first steps, and DFT finished it. No distortion of lower symmetry was looked for, except any that an order of spins or orbitals brings, so the crystal may be unstable against one.", "The hull is built from a list of measured and predicted phases of these elements, in the same method. Most of those were relaxed by a learned potential and then loosely by DFT, which in a few left the potential's cell as it was.", "In our tests the cohesive energies of 22 transition metals missed by 0.4 eV per atom on average, and a compound carries its elements' errors in proportion.", "The states at the Fermi level are averaged over about 0.1 eV.", "A label such as Ru1 counts that element's sites, in the structure's order.", "The formation energy is relative to hcp Ru, hcp Zn and black P (measured enthalpies usually start from red P or else from white P, which lies higher).", "Our list of phases has no other structure of this formula, so none was compared."], "structure": {"cell": {"a": 16.379, "b": 3.823, "c": 5.956}, "sites": [["Ru", "4c", 0.0416, 0.25, 0.1337], ["Ru", "4c", 0.1761, 0.25, 0.7522], ["Ru", "4c", 0.1924, 0.25, 0.301], ["Ru", "4c", 0.4314, 0.25, 0.0259], ["Zn", "4c", 0.357, 0.25, 0.5303], ["P", "4c", 0.0341, 0.25, 0.7505], ["P", "4c", 0.287, 0.25, 0.0188]], "relaxed_in": "r²SCAN", "before_relaxation": {"source": "a calculated one from the Alexandria database", "space_group": "Pnma", "cell": {"a": 16.478, "b": 3.862, "c": 6.004}, "sites": [["Ru", "4c", 0.0413, 0.25, 0.1337], ["Ru", "4c", 0.1764, 0.25, 0.7517], ["Ru", "4c", 0.1925, 0.25, 0.3003], ["Ru", "4c", 0.4309, 0.25, 0.0247], ["Zn", "4c", 0.3574, 0.25, 0.5296], ["P", "4c", 0.034, 0.25, 0.75], ["P", "4c", 0.2869, 0.25, 0.0172]]}}, "values": {"formation_energy_eV_per_atom": -0.458, "energy_above_hull_meV_per_atom": 0, "cohesive_energy_eV_per_atom": 5.23, "band_gap_eV": 0.0, "states_at_fermi_level_per_eV_per_atom": 0.17, "unenhanced_sommerfeld_coefficient_mJ_per_K2_per_mol_of_atoms": 0.4, "density_g_per_cm3": 9.47, "volume_Å3_per_atom": 13.32, "magnetic_order": "none", "dimensions_of_bonding": 3, "is_polar": false, "nearest_neighbours_Å": {"Ru–P": 2.29, "Ru–Zn": 2.59}, "neighbours": {"Ru1": "3 P (1 at 2.29 and 2 at 2.38 Å), 3 Zn (2 at 2.61 and 1 at 3.18 Å) and 7 Ru at 2.66 to 3.17 Å", "Ru2": "4 P (1 at 2.33, 1 at 2.41 and 2 at 2.44 Å), 2 Zn at 2.59 Å and 6 Ru at 2.70 to 3.17 Å", "Ru3": "3 P (1 at 2.29 and 2 at 2.33 Å), 3 Zn (2 at 2.63 and 1 at 3.02 Å) and 6 Ru at 2.66 to 3.09 Å", "Ru4": "4 P (1 at 2.35, 1 at 2.37 and 2 at 2.40 Å), 9 Ru at 2.71 to 3.09 Å and 2 Zn at 3.19 and 3.24 Å", "Zn": "11 Ru (6 at 2.59 to 2.63 and 5 at 3.02 to 3.24 Å)", "P1 and P2": "7 Ru at 2.29 to 2.44 Å"}, "shortest_distances_of_other_pairs_Å": {"Zn–Zn": 3.82}, "lowest_mixture_of_other_formulas": [{"formula": "Ru2ZnP", "space_group": "Cmcm", "share_of_atoms": 0.571, "formation_energy_eV_per_atom": -0.436, "structure_is_by_analogy": true}, {"formula": "Ru3P2", "space_group": "P-3m1", "share_of_atoms": 0.357, "formation_energy_eV_per_atom": -0.557, "structure_is_from": "Alexandria"}, {"formula": "Ru", "share_of_atoms": 0.071}], "energy_above_that_mixture_meV_per_atom": -10}, "notes_on_the_results": {"notes": ["Through their 3 P, Ru1 and Ru3 each share edges with 3 Ru, and corners with 12 Ru (Ru–P–Ru 80 to 157°). Through their 4 P, Ru2 and Ru4 each share edges with 5 Ru, and corners with 14 Ru (Ru–P–Ru 80 to 157°). That count leaves out Zn.", "The relaxed crystal is itself among the listed phases, one from Alexandria.", "No lower state came from starting with parallel or opposed spins.", "It has no gap, as the valence and conduction bands overlap, by at least 0.25 eV."]}, "run_times": {"relaxation_and_ground_state": ["The learned potential PET-MAD, first guess at the structure, which DFT may not use (28 atoms): 15 s on 4 vCPUs (AMD EPYC).", "r²SCAN single point, 5 runs (spin-polarised): from 11 s (28 atoms, 24 k-points) to 47 s (56 atoms, 75 k-points, light settings) on 16 vCPUs, summing to 2.5 min.", "r²SCAN single point, 7 runs (28 atoms): from 24 s (112 k-points, light settings) to 93 s (100 k-points, light settings) on 4 vCPUs, summing to 7.4 min.", "r²SCAN single point (56 atoms, 56 k-points, spin-polarised, light settings): 6 s on one H100 GPU.", "r²SCAN relaxation (28 atoms, 120 k-points, 7 steps): 16 s on 16 vCPUs (AMD EPYC).", "r²SCAN single point with band energies (28 atoms, 140 k-points, bands at 142 k-points): 49 s on 16 vCPUs (Intel Xeon).", "r²SCAN single point with band energies (28 atoms, 140 k-points, bands at 392 k-points): 5 s on one H100 GPU.", "r²SCAN single point with band energies, 2 runs (28 atoms, 140 k-points, bands at 14 k-points): 66 s to 2.4 min each on 4 vCPUs (Intel Xeon).", "Together these used 1.7 vCPU-hours and 11 s of an H100."]}}